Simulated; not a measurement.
{"step": "SiH2N(C(CH3)(NCH3))(CH3)* → Me-amd* + SiH2*", "abbreviations": {"Me-amd": "N,N'-dimethylacetamidinate, C4H9N2"}, "face": "δ-Ni₂Si(100)", "about": "Part of a network of reactions for the thermal atomic layer deposition of Ni2Si on itself. The slab was cut from the crystal at rev-vdW-DF2's lattice (a = 5.016, b = 3.715, c = 7.040 Å), and is 6.9 Å thick, with its lowest 44% of atoms held and Ni outermost. In rev-vdW-DF2 it had the lowest surface energy, by only 1 to 3%, of 57 endings of 9 low-index faces that aren't polar, each in its smallest cell, at chemical potentials midway between those of the film's equilibria with its two neighbouring solids. In rev-vdW-DF2's tests of this slab with Cl, CO and an adatom, a finer k-mesh than the energies' moved an energy of adsorption by up to 0.007 eV (0.5%), a wider cell (where the site was the same) by 0.009 eV (0.7%), and more held layers by 0.07 eV (5.0%), where the percentages are of those energies' mean size. The film is taken to be this form of the crystal, though it may grow in another, or be amorphous.", "method": "Plane-wave PAW DFT in our DFT code. rev-vdW-DF2 made the structures and vibrations, from starts that learned potentials proposed, and r²SCAN+rVV10, optB88-vdW and RPBE are single points on those structures. optB88-vdW is close kin to rev-vdW-DF2, so their agreement shows little, and RPBE has no dispersion, so it binds large fragments too weakly. A star marks what is adsorbed. Each fragment is alone in its cell on a clean face, where a film that grows is crowded and rough. Energies are electronic, with no zero-point energy unless they say so. The slab is Ni48Si24, with its lowest 32 atoms held, in a cell of 1.05 nm² by 25 Å, with a dipole correction. Its k-mesh is 2×2 shifted for structures and 3×3 for energies, which are extrapolated from a Gaussian smearing of 0.2 eV. Each energy had a search for lower electronic states. rev-vdW-DF2's also tested for a magnet, and the other methods have spin only where it found one. Wavenumbers are with the slab held still, so by the reduced mass the stretch of a bond to one of its atoms is too low, by up to about half where that atom is much the lighter. Reactants and products are each at their lowest found, and apart, from runs that aren't among those timed here. Atoms count as bonded within 1.22 times the sum of their covalent radii plus 0.1 Å, and hollows of different stacking aren't told apart.", "search": "The learned potential PET-MAD began 18 scans and 40 guesses with the bonds half made, and refined the lowest, which it also tried at 24 other places. Another learned potential climbed from 32 copies of the lowest tops. DFT tried 3 of the lowest paths, and a lower one may exist. Moves between sites and conformers are taken to be faster than the step. One calculator jumped between all these structures, which is the likely cause of any warning on its trajectory's energy.", "known_errors": ["Against 15 barriers of small molecules on Ru, Rh, Ir and NiAl, derived from measurements (three are those of functionals that match molecular beams, one of them RPBE), the mean absolute error was 0.41 eV (46% of the mean size) in rev-vdW-DF2, 0.50 (55%) in r²SCAN+rVV10, 0.35 (39%) in optB88-vdW and 0.16 (18%) in RPBE. On average rev-vdW-DF2 put the 7 from the gas 0.56 eV (77%) too low, the 5 splittings on the surface 0.29 eV (31%) too low and the 3 recombinations 0.28 eV (22%) too high. In rev-vdW-DF2, 29 differences between them of over 0.2 eV (0.87 on average) were 58% off, and 86% had the right sign. So rev-vdW-DF2 missed our pass mark (0.2 eV and 25%, with differences under 50% off and 85% right in sign). RPBE met it. Trends between faces are barely tested. No measured case had a halogen, a precursor or a large ligand, or was on Mo or a silicide.", "A random 162 steps were searched again on PET-MAD alone, about three times as hard and from another seed. In rev-vdW-DF2 its top was over 0.1 eV lower (about 14% of a typical barrier) in 24, and that much higher in 11. Only 10 of the lower ones were converged saddles that lead to the products, and those were at most 0.5 eV lower.", "As a test of the program alone, VASP made r²SCAN+rVV10 single points on the same structures for 1099 steps of smaller fragments without spin. Its barriers differed from our DFT code's by a mean 0.004 eV (0.6% of their mean size), and by at most 0.03."], "outcome": "In DFT a rough band between a minimum of the reactants and one of the products showed no saddle above both, so the top is the highest minimum on it.", "top_above_the_reactants_eV": {"rev-vdW-DF2": 0.5, "r²SCAN+rVV10": 0.62, "optB88-vdW": 0.44, "RPBE": 0.23, "range": "0.39 eV, 87% of their mean size (0.18 eV without RPBE)"}, "reaction_energy_eV": {"rev-vdW-DF2": 0.31, "r²SCAN+rVV10": 0.34, "optB88-vdW": 0.28, "RPBE": 0.06, "range": "0.28 eV, 113% of their mean size (0.06 eV without RPBE)", "signs": "agree"}, "rates": {"about": "By transition-state theory, at kT/h over the highest in free energy of the top and the two sides, with no tunnelling, diffusion or count of equivalent paths. Where two fragments meet, a constant is per site, and is to be multiplied by both coverages. The adsorbate's atoms vibrate harmonically on a rigid slab, with imaginary modes and those under 50 cm⁻¹ raised to that, which understates the entropy of what is loosely bound.", "°C": [200, 300, 400], "forward": {"rev-vdW-DF2_zero_point_change_to_the_top_eV": -0.04, "rev-vdW-DF2_prefactor_over_the_top_at_300_°C_per_s": "8.1e+13", "log10_rate_constant_per_s": {"rev-vdW-DF2": [8.9, 9.9, 10.6], "r²SCAN+rVV10": [7.6, 8.8, 9.7], "optB88-vdW": [9.5, 10.4, 11.0], "RPBE": [11.7, 12.2, 12.6], "range": [4.1, 3.4, 2.9], "range_without_RPBE": [1.9, 1.6, 1.3]}}, "backward": {"rev-vdW-DF2_zero_point_change_to_the_top_eV": 0.0, "rev-vdW-DF2_prefactor_over_the_top_at_300_°C_per_s": "1.3e+13", "log10_rate_constant_per_s": {"rev-vdW-DF2": [11.0, 11.5, 11.8], "r²SCAN+rVV10": [10.1, 10.7, 11.1], "optB88-vdW": [11.4, 11.7, 12.0], "RPBE": [11.3, 11.7, 12.0], "range": [1.3, 1.0, 0.9], "range_without_RPBE": [1.3, 1.0, 0.9]}}}, "in_rev-vdW-DF2": {"apart": {"SiH2N(C(CH3)(NCH3))(CH3)*": "N to 1 Si; Si to 3 Ni and 2 Si; H to 1 Ni (×2)", "Me-amd*": "N to 1 Ni; N to 1 Si", "SiH2*": "Si to 3 Ni and 2 Si; H to 1 Ni"}, "along_the_path": {"before": {"eV_against_the_top_on_the_structures_mesh": -0.18, "parting_N11–Si16_Å": 1.93, "bonded": "N to 1 Ni (×2); Si to 3 Ni; H to 1 Ni"}, "top": {"eV_against_the_top_on_the_structures_mesh": 0.0, "parting_N11–Si16_Å": 2.75, "bonded": "N to 1 Ni (×2); Si to 3 Ni and 2 Si; H to 1 Ni"}, "after": {"eV_against_the_top_on_the_structures_mesh": 0.0, "parting_N11–Si16_Å": 2.75, "bonded": "N to 1 Ni (×2); Si to 3 Ni and 2 Si; H to 1 Ni"}}, "at_the_top": {"bonds_to_the_slab_Å": {"N5–Ni(s)": [1.93], "N11–Ni(s)": [1.92], "Si16–Ni(s)": [2.21, 2.24, 2.36], "Si16–Si(s)": [2.75, 2.91], "H18–Ni(s)": [1.64]}, "own_bonds_Å": {"C1–N5": 1.46, "N5–C6": 1.33, "C6–C7": 1.51, "C6–N11": 1.34, "N11–C12": 1.46, "Si16–H17": 1.5, "Si16–H18": 1.68}, "bader_charge_e": -0.03, "bader_charges_e": {"C1": 0.33, "N5": -1.09, "C6": 1.02, "C7": 0.02, "N11": -1.1, "C12": 0.34, "Si16": 1.46}, "work_function_eV": {"clean": 4.95, "with_it": 3.89}, "d_band_centre_of_the_bonded_atoms_when_clean_eV": -1.55, "largest_move_of_a_slab_atom_Å": 0.5, "wavenumbers_cm-1": "31 67 94 99 122 140 154 167 204 235 249 287 292 312 365 417 477 527 530 544 631 665 815 965 1001 1026 1074 1079 1082 1104 1132 1147 1347 1370 1374 1406 1415 1427 1432 1444 1447 1462 1490 1495 2110 2884 2886 2950 2953 2959 2982 3014 3022 3071", "structure_Å": "C1 0.00 0.00 2.32; H2 -0.32 0.80 1.63; H3 1.09 0.12 2.47; H4 -0.52 0.16 3.27; N5 -0.33 -1.29 1.72; C6 -0.70 -2.30 2.51; C7 -0.36 -2.30 3.98; H8 0.07 -3.28 4.25; H9 0.38 -1.54 4.22; H10 -1.25 -2.14 4.60; N11 -1.37 -3.34 1.99; C12 -1.57 -4.55 2.78; H13 -1.96 -4.35 3.79; H14 -0.62 -5.11 2.88; H15 -2.27 -5.21 2.26; Si16 -3.86 -2.71 0.98; H17 -4.47 -3.52 2.08; H18 -3.95 -1.15 1.59; Ni(s) -0.09 -1.48 -0.19; Ni(s) -1.89 -3.36 0.14; Ni(s) -3.79 -2.81 -1.37; Si(s) -3.31 -5.02 -0.71; Si(s) -6.04 -2.41 -0.66; Ni(s) -4.45 -0.79 0.07"}}, "notes": ["Another path has a saddle in rev-vdW-DF2, at +0.14 eV from this top."], "run_times": ["a search for a fragment's poses with the learned potential PET-MAD (90 atoms): 1,410 s on 16 vCPUs (Intel Xeon).", "a search for a step's saddles with the learned potential PET-MAD (90 atoms): 1,005 s on 16 vCPUs (AMD EPYC).", "rev-vdW-DF2 search for a saddle and its ends in our DFT code, with the learned potential PET-MAD choosing the steps, 2 runs (90 atoms): 392 to 1,244 s each on 16 vCPUs (AMD EPYC, Intel Xeon).", "rev-vdW-DF2 relaxation of a slab in our DFT code (72 atoms): 23 s on 16 vCPUs (AMD EPYC).", "rev-vdW-DF2 single point on a slab in our DFT code, with a search for lower electronic states, 3 runs (72 to 90 atoms): 17 to 400 s each on 16 vCPUs (AMD EPYC, Intel Xeon).", "r²SCAN+rVV10 single point on a slab in our DFT code, with a search for lower electronic states, 2 runs (72 to 90 atoms): 100 to 143 s each on 16 vCPUs (AMD EPYC).", "optB88-vdW single point on a slab in our DFT code, with a search for lower electronic states, 2 runs (72 to 90 atoms): 37 to 56 s each on 16 vCPUs (AMD EPYC).", "RPBE single point on a slab in our DFT code, with a search for lower electronic states, 2 runs (72 to 90 atoms): 30 to 47 s each on 16 vCPUs (AMD EPYC).", "searches for saddles and their ends with a learned potential, and not DFT (90 atoms): 9 s on one shared H100.", "rev-vdW-DF2 force constants of an adsorbate by finite differences in our DFT code, 3 runs (90 atoms): 553 to 828 s each on 16 vCPUs (AMD EPYC, Intel Xeon)."]}